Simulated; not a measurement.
{"formula": "AgHg2AlSe4", "space_group": "I-42m", "property": "phonon spectrum", "method": {"name": "harmonic phonons by finite displacements in r²SCAN+rVV10", "program": "Our DFT code for the forces and phonopy 4.13 for the dynamical matrices, with our own scripts for the force constants, their interpolation and the sums", "known_error": "In our tests of r²SCAN, 11 of 136 crystals with a measured structure had an imaginary mode, and in 7 crystals whose lowest mode was at 20i to 73i cm⁻¹, VASP's lay within 9 cm⁻¹ of it. Those tests had phonopy's usual interpolation, and not this one, which hasn't been tested against measurement. It's least sure for the softest sound waves, which it can make too stiff or too soft, above all in layers, chains or molecules."}, "notes": ["The force constants are from frozen waves at 4 distinct wavevectors, on a superlattice that is at least 12 Å across.", "The LO–TO splitting is from Born charges and ε∞ found by perturbation theory in our DFT code with r²SCAN.", "The optical frequencies at Γ are without the shift of the longitudinal modes.", "The zone's boundary is listed only where a wave doubles the cell.", "A negative frequency is an imaginary one.", "Wavevectors q are in the reciprocal axes of the conventional cell.", "The values leave out spin–orbit coupling.", "The remaining notes are on the crystal's structure and ground state.", "r²SCAN+rVV10 puts Cu's and Ag's filled d levels too high, so such a compound's gap is typically 0.6 to 1.1 eV too narrow, and can close."], "caution": "Some of these results are doubtful; see the notes after them.", "structure": {"cell": {"a": 6.065, "c": 11.549}, "sites": [["Ag", "2a", 0, 0, 0], ["Hg", "4d", 0, 0.5, 0.25], ["Al", "2b", 0, 0, 0.5], ["Se", "8i", 0.233, 0.233, 0.3857]], "relaxed_in": "r²SCAN+rVV10", "starting_structure": "a calculated one from the Alexandria database"}, "values": {"has_imaginary_modes": null, "highest_frequency_cm-1": 364, "optical_frequencies_at_gamma_cm-1": [13, 13, 21, 46, 46, 54, 112, 112, 119, 156, 158, 163, 163, 163, 168, 168, 188, 202, 333, 349, 349], "highest_longitudinal_frequency_at_gamma_cm-1": 361, "frequencies_at_zone_boundary_cm-1": {"q = (0, 0, 1)": [-3, 16, 16, 22, 22, 47, 50, 50, 70, 120, 128, 128, 155, 155, 155, 163, 166, 166, 169, 177, 202, 352, 355, 355], "q = (1/2, 1/2, 0)": [16, 18, 22, 27, 29, 41, 48, 48, 84, 121, 125, 131, 146, 148, 153, 157, 160, 161, 181, 184, 206, 339, 353, 364], "q = (1/2, 0, 1/2)": [22, 24, 26, 28, 32, 42, 53, 62, 82, 109, 118, 127, 145, 150, 158, 161, 168, 170, 181, 182, 202, 331, 357, 358]}, "dispersion_cm-1": {"(ζ, 0, 0)": {"ζ = 0": [0, 0, 0, 13, 16, 21, 46, 50, 54, 112, 119, 125, 156, 158, 163, 163, 164, 168, 177, 188, 202, 333, 349, 361], "ζ = 1/4*": [16, 18, 22, 22, 22, 38, 49, 54, 58, 114, 120, 124, 147, 154, 160, 163, 168, 168, 179, 186, 202, 331, 352, 360], "ζ = 1/2*": [20, 25, 26, 29, 30, 41, 51, 63, 80, 111, 117, 127, 145, 150, 158, 162, 168, 170, 179, 182, 202, 332, 357, 358], "ζ = 3/4*": [13, 24, 24, 26, 28, 45, 47, 58, 76, 121, 122, 124, 149, 151, 162, 163, 164, 170, 170, 180, 202, 343, 356, 356], "ζ = 1": [-3, 16, 16, 22, 22, 47, 50, 50, 70, 120, 128, 128, 155, 155, 155, 163, 166, 166, 169, 177, 202, 352, 355, 355]}, "(ζ, ζ, 0)": {"ζ = 0": [0, 0, 0, 13, 16, 21, 46, 50, 54, 112, 119, 125, 156, 158, 163, 163, 164, 168, 177, 188, 202, 333, 349, 361], "ζ = 1/8*": [11, 15, 17, 21, 22, 31, 45, 53, 56, 114, 120, 122, 152, 157, 161, 162, 167, 168, 179, 187, 202, 332, 351, 361], "ζ = 1/4*": [15, 21, 23, 26, 31, 41, 42, 59, 69, 114, 119, 128, 147, 155, 156, 158, 165, 169, 182, 184, 203, 332, 356, 358], "ζ = 3/8*": [16, 20, 24, 28, 32, 41, 44, 55, 80, 117, 123, 131, 148, 149, 152, 157, 162, 164, 182, 184, 205, 336, 355, 361], "ζ = 1/2": [16, 18, 22, 27, 29, 41, 48, 48, 84, 121, 125, 131, 146, 148, 153, 157, 160, 161, 181, 184, 206, 339, 353, 364]}, "(0, 0, ζ)": {"ζ = 0": [0, 0, 0, 13, 13, 21, 46, 46, 54, 112, 112, 138, 158, 159, 163, 163, 163, 168, 168, 188, 202, 349, 349, 350], "ζ = 1/4*": [8, 8, 16, 16, 20, 22, 46, 46, 54, 114, 114, 136, 157, 160, 162, 162, 163, 168, 168, 187, 202, 350, 350, 350], "ζ = 1/2*": [14, 14, 15, 19, 19, 41, 47, 47, 55, 120, 120, 130, 156, 160, 160, 162, 165, 167, 167, 184, 202, 351, 352, 352], "ζ = 3/4*": [8, 16, 16, 21, 21, 47, 49, 49, 64, 124, 125, 125, 155, 157, 157, 163, 167, 167, 167, 179, 202, 351, 354, 354], "ζ = 1": [-3, 16, 16, 22, 22, 47, 50, 50, 70, 120, 128, 128, 155, 155, 155, 163, 166, 166, 169, 177, 202, 352, 355, 355]}}, "density_of_states": {"bin_width_cm-1": 20, "percent_of_modes": [5, 16, 12, 2, 2, 5, 7, 13, 14, 6, 4, 0, 0, 0, 0, 0, 4, 8, 1], "percent_imaginary": "<0.1"}, "mean_frequency_cm-1": null, "zero_point_energy_meV_per_atom": null, "vibrational_entropy_J_per_K_mol_atoms": null, "isochoric_heat_capacity_J_per_K_mol_atoms": null}, "ground_state": {"method": "r²SCAN+rVV10", "program": "our DFT code", "energy_above_hull_meV_per_atom": 17, "magnetic_order": "none"}, "notes_on_the_results": {"notes": ["For the interpolation, each force constant, apart from the dipoles' part, which is summed by Ewald's method, is shared among its pair's periodic images, with weights that fall as the seventh power of their distance, and the shares are then adjusted to meet Born and Huang's conditions of rotational invariance and zero stress. That leaves the modes at the superlattice's own wavevectors as they were calculated.", "It isn't settled whether any mode is imaginary. The lowest calculated mode is 3i cm⁻¹ at the zone-boundary point q = (0, 0, 1). That mode's stiffness is within the calculation's noise of zero. It has 85% of its kinetic energy on Hg and 15% on Se, and moves the atoms mostly along c. Hg moves furthest.", "The sums over the modes don't count as values, since they need every mode to be real, which is in doubt. With every imaginary mode taken as a real one of the same size, the sums over the zone give a mean frequency of 136 cm⁻¹, a zero-point energy of 25.3 meV per atom, and at 298 K an entropy of 44.8 and a heat capacity of 23.7 J/(K·mol of atoms). The lowest gap in the spectrum runs from 85 to 109 cm⁻¹.", "The dispersion's lines are in the reciprocal axes of the conventional cell, and run from Γ up to the wave that doubles the primitive cell. A point with * is interpolated, which is least sure for the lowest branches, and can make a real mode imaginary, or an imaginary one real. At ζ = 0 the longitudinal modes have their shift for that direction."]}, "run_times": {"this_property": ["Our DFT code, r²SCAN+rVV10 single point (8 atoms, 256 k-points): 20 s on 4 vCPUs (AMD EPYC).", "Our DFT code, r²SCAN+rVV10 single point, 34 runs: from 17 s (8 atoms, 256 k-points) to 48 s (16 atoms, 128 k-points) on 16 vCPUs (AMD EPYC), summing to 19 min.", "Our DFT code, r²SCAN DFPT permittivity and Born charges with their ground state (8 atoms, 200 k-points, further k-points of its own for the field's response): 31 s on 16 vCPUs (AMD EPYC).", "phonopy, phonon spectrum and thermal properties from given force constants (8 atoms): 2 s on 4 vCPUs (AMD EPYC).", "phonopy, phonon spectrum and thermal properties from given force constants (8 atoms): 10 s on 1 vCPU (Intel Xeon).", "phonopy, phonon density of states from given force constants (8 atoms): 3 s on 1 vCPU (Intel Xeon).", "phonopy, phonon dispersion from given force constants (8 atoms): 1 s on 1 vCPU (Intel Xeon).", "Together these used 5.2 vCPU-hours."]}}